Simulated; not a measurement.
{"material": "amorphous As₁₄Sn₁₁Te₇₅", "family": "selector and phase-change alloys", "design": {"base": "Te", "second": "As", "second_percent": 14, "third": "Sn", "third_percent": 11, "fourth": null, "fourth_percent": 0}, "nominal_atomic_percent": {"As": 14.0, "Sn": 11.0, "Te": 75.0}, "method": "A learned potential (a NEP) cooled 6 melts of about 100 atoms (starting temperature 1200 K) at 0.7 K/ps, under 0.3 GPa, and another, PET-MAD, annealed them. r²SCAN+rVV10 then relaxed each glass's atoms and volume at 0 K. The melts were cooled under a load, which was chosen to bring six trial glasses near their measured densities. So fast a quench leaves more disorder than a real glass has, and the composition may really crystallise or unmix. VASP then calculated the cells in r²SCAN+rVV10 at one k-point, without spin. A cell counts as relaxed if no force is over 0.15 eV/Å. A learned potential proposes how the ions follow a strain or a field, and directions in which it slides are pinned. That can leave one cell's modulus a fifth too high. The moduli are Voigt's averages, an upper bound. Neighbours are counted within 0.4 Å of the sum of their covalent radii but not across four-membered rings, and their means are over the atoms. The mean bond length averages each kind of bond's median. The formation energy is from the elements' crystals and molecules, whose runs had their own cutoff and k-meshes, with no correction. The electrons' responses are plain r²SCAN's. The spectrum is of independent electrons on a finer mesh, with the empty bands raised by HSE06's shift. Tauc's line is fitted where α is 100,000 to 400,000 per cm. The index is at 1550 nm, from that spectrum alone. The index leaves out the defects' absorption, below the Tauc gap or under 0.25 eV in r²SCAN. A nearly gapless cell's index can be a fifth from the others'.", "check_against_measurements": {"summary": "Against measurements on chalcogenide films and glasses, this method's mean error, and its root-mean-square error in a change, were: density 3% low and 4% (32 cases, and 1 with no value); Young's modulus 14% low and 20% (32 cases); index 7% high and 11% (18 cases); dielectric constant κ 4% high and 24% (8 cases, and 2 with no value); Tauc gap 22% low and 29% (27 cases). Over amorphous materials of all sorts, they were 1% high and 2% for 50 bond lengths, and 1% high and 13% for 53 coordination numbers. Between like materials the Tauc gap did no better than predicting no change. There were too few cases to judge dielectric constant κ. No formation energy or thermal conductivity was compared.", "properties": {"density": {"bar": "met", "least_change_taken_as_resolved": "10%"}, "Young's modulus": {"bar": "missed, with an error in a change of 20%, against a bar of 13% and 44% for predicting no change", "least_change_taken_as_resolved": "22%"}, "refractive index": {"bar": "missed, with an error in a change of 11%, against a bar of 3.5% and 22% for predicting no change", "least_change_taken_as_resolved": "13%"}, "mean bond length": {"bar": "missed, with an error in a change of 2.7% among films, against a bar of 2% and 22% for predicting no change", "least_change_taken_as_resolved": "4%"}, "mean coordination number": {"bar": "missed, with an error in a change of 13% (15% among films), against a bar of 10% and 69% for predicting no change", "least_change_taken_as_resolved": "17%"}}, "failed": {"Tauc gap, between like materials": "an error in a change of 29%, against a bar of 9% and 24% for predicting no change"}}, "remarks": ["Tauc's line is fitted to the cells' mean r²SCAN spectrum of independent electrons, raised by that much, where α is 100,000 to 400,000 cm⁻¹."], "density_g_per_cm3": {"mean": 5.722, "standard_error": 0.015, "cells": 6}, "youngs_modulus_gpa": {"mean": 20.38, "standard_error": 0.401, "cells": 6}, "refractive_index": {"mean": 4.966, "standard_error": 0.061, "cells": 4}, "tauc_gap_ev": {"mean": 0.375, "standard_error": 0.028, "cells": 4}, "mean_coordination": {"mean": 2.637, "standard_error": 0.038, "cells": 6}, "mean_bond_length_angstrom": {"mean": 2.838, "standard_error": 0.003, "cells": 6}, "formation_energy_ev_per_atom": {"mean": 0.056, "standard_error": 0.001, "cells": 6}, "reuss_lower_bound_on_youngs_modulus_gpa": 18.159, "neighbours": {"As": {"As": {"number": 0.548, "median_distance_angstrom": 2.495}, "Te": {"number": 2.488, "median_distance_angstrom": 2.659}}, "Sn": {"Te": {"number": 3.712, "median_distance_angstrom": 2.987}}, "Te": {"As": {"number": 0.464, "median_distance_angstrom": 2.659}, "Sn": {"number": 0.544, "median_distance_angstrom": 2.987}, "Te": {"number": 1.391, "median_distance_angstrom": 2.867}}}, "spectrum": {"note": "Near and below the gap it includes the defect states that so fast a quench leaves.", "photon_energy_ev": [0.4, 0.9, 1.4, 1.9, 2.4, 2.9, 3.4], "epsilon_2": [17.627, 11.737, 16.783, 20.128, 20.175, 17.343, 14.382]}, "notes_on_the_results": {"remarks": ["Cell 1 gave no response to a field. Its gap in r²SCAN is under 0.25 eV, which is too narrow for a finite field.", "Cell 2 gave no response to a field. Its gap in r²SCAN is under 0.25 eV, which is too narrow for a finite field.", "Cell 3 gave no response to a field. Its gap in r²SCAN is under 0.25 eV, which is too narrow for a finite field.", "Cell 4 gave no response to a field. Its gap in r²SCAN is under 0.25 eV, which is too narrow for a finite field.", "HSE06's highest filled and lowest empty levels at Γ, which may be a defect's, lie 0.38, 0.44, 0.35, 0.50 eV apart in the cells. It puts the six levels on each side of the gap 0.24 eV further apart, on average, than r²SCAN does.", "The cells' own indices are 4.973, 4.821, 5.121, 4.947, and those cells' mean density is 5.712 g/cm³.", "These cells' mean spectrum absorbs at the index's wavelength (α is about 90,000 cm⁻¹), so that figure is the real part."]}, "run_times": ["melt and quench on a learned NEP in LAMMPS, and an anneal on PET-MAD-S 1.6, 6 runs (100 atoms): 632 to 1,058 s each on 4 vCPUs (AMD EPYC, Intel Xeon).", "r²SCAN+rVV10 relaxation in VASP, 6 runs (100 atoms): 963 to 3,033 s each on 16 vCPUs (AMD EPYC, Intel Xeon).", "a step, with no result, 4 runs: 66 to 129 s each on 16 vCPUs (AMD EPYC, Intel Xeon).", "r²SCAN+rVV10 elastic constants in VASP, 6 runs (100 atoms): 1,378 to 2,094 s each on 16 vCPUs (AMD EPYC).", "HSE06 levels in VASP, 4 runs (100 atoms): 167 to 232 s each on 16 vCPUs (Intel Xeon).", "r²SCAN optical spectrum in VASP, 4 runs (100 atoms): 672 to 894 s each on 16 vCPUs (AMD EPYC)."]}